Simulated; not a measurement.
{"formula": "CsGeCl3", "space_group": "R3m", "property": "the band gap in LAK, TASK, mTASK or HLE17, semilocal stand-ins for a hybrid", "method": {"name": "a meta-GGA made for gaps, starting from the crystal as relaxed in r²SCAN+rVV10", "program": "VASP 6.6.1", "settings": {"functional": "TASK"}, "run_in": "TASK", "in_general": "Each meta-GGA is self-consistent on the ground state's structure and magnetic order, without spin–orbit coupling. Against measured gaps, our mean signed errors for s–p semiconductors and for insulators over 4.5 eV were: TASK +0.1 and −0.5 eV, mTASK +0.4 and +0.5, LAK −0.2 and −2.4, HLE17 −0.3 and −1.7, and r²SCAN −0.6 and −2.5. All were low for oxides with empty d shells, and TASK averaged −0.7 in oxides and fluorides. VASP gives the levels, and our own scripts find the band edges. Any check in GPAW calls Libxc through a wrapper of our own for LAK and HLE17, and makes some of its PAW files afresh."}, "structure": {"cell": {"a": 7.573, "c": 9.294}, "sites": [["Cs", "3a", 0, 0, 0], ["Ge", "3a", 0, 0, 0.4859], ["Cl", "9b", 0.1534, 0.8466, 0.3485]], "relaxed_in": "r²SCAN+rVV10", "starting_structure": "a calculated one from the Materials Project"}, "values": {"band_gap_in_TASK_in_eV": 2.65, "excess_of_the_least_direct_gap_over_the_band_gap_in_TASK_in_eV": 0}, "notes_on_the_results": {"notes": ["Band gap in TASK, by VASP, on the structure that r²SCAN+rVV10 gave: 2.65 eV, direct, at the zone-boundary point k = (0, 0, 1.5). Here k is in the reciprocal axes of the conventional cell.", "Band gap in r²SCAN+rVV10 itself, by our DFT code in the ground state: 1.99 eV, direct, at the zone-boundary point k = (0, 0, 1.5)."]}, "run_times": {"this_calculation": ["VASP, TASK ground state and band-edge search (5 atoms, 54 k-points): 62 s on 16 vCPUs (AMD EPYC)."]}}